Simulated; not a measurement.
{"formula": "La2Mg2Al15", "space_group": "R-3m", "property": "electric field gradients and quadrupole couplings", "method": {"name": "r²SCAN", "program": "dft", "known_error": "In our tests on 74 crystals, 83 quadrupole couplings of various elements lay typically 10% from the measured ones, and within 25% four times in five, though small ones can be far off."}, "notes": ["The gradients are for atoms at rest. Vzz is the tensor's principal value of largest size. A coupling is the size of eQVzz/h, for the isotope's tabulated quadrupole moment Q (Stone, IAEA, INDC(NDS)-0833, 2021). A site's number counts its element's sites in the structure's order."], "caution": "Some of these results are doubtful; see the notes after them.", "structure": {"cell": {"a": 9.483, "c": 13.825}, "sites": [["La", "6c", 0, 0, 0.3475], ["Mg", "6c", 0, 0, 0.1024], ["Al", "9d", 0.5, 0, 0.5], ["Al", "18f", 0.2931, 0, 0], ["Al", "18h", 0.1651, 0.8349, 0.4851]], "relaxed_in": "r²SCAN", "starting_structure": "a calculated one from the Alexandria database"}, "values": {"sites": {"La": {"Vzz_1e21_V_per_m2": 2.58, "asymmetry": 0.0, "isotope": "139La", "quadrupole_coupling_size_MHz": 12.8, "highest_NQR_line_MHz": 2.75}, "Mg": {"Vzz_1e21_V_per_m2": 0.06, "asymmetry": 0.0, "isotope": "25Mg", "quadrupole_coupling_size_MHz": 0.296, "highest_NQR_line_MHz": 0.089}, "Al1": {"Vzz_1e21_V_per_m2": 0.78, "asymmetry": 0.52, "Vzz_axis": "at 48° to its shortest bond (to Al)", "isotope": "27Al", "quadrupole_coupling_size_MHz": 2.76, "highest_NQR_line_MHz": 0.791}, "Al2": {"Vzz_1e21_V_per_m2": -0.6, "asymmetry": 0.58, "Vzz_axis": "at 32° to its shortest bond (to Al)", "isotope": "27Al", "quadrupole_coupling_size_MHz": 2.13, "highest_NQR_line_MHz": 0.604}, "Al3": {"Vzz_1e21_V_per_m2": -1.24, "asymmetry": 0.84, "Vzz_axis": "at 62° to its shortest bond (to Al)", "isotope": "27Al", "quadrupole_coupling_size_MHz": 4.38, "highest_NQR_line_MHz": 1.19}}}, "ground_state": {"method": "r²SCAN", "program": "dft", "energy_above_hull_meV_per_atom": 6, "magnetic_order": "none"}, "notes_on_the_results": {"notes": ["By Löwdin's projections, Al1's p orbital along the axis of Vzz holds 0.75 electrons, and the two across it 0.81 each on average; Al2's p orbital along the axis of Vzz holds 0.71 electrons, and the two across it 0.76 each on average; Al3's p orbital along the axis of Vzz holds 0.85 electrons, and the two across it 0.67 each on average. These counts move charge from anions to cations, so they compare only between sites with like neighbours, and to about 0.03 electron. In our tests an imbalance of under 0.2 electron followed the gradient poorly.", "At La and Mg, a coarser mesh of k-points may change the gradient by up to a quarter, or by 0.04 × 10²¹ V/m² where it is small.", "Where the asymmetry is near 1, Vzz's sign and axis say little."]}, "run_times": {"this_property": ["r²SCAN single point with electric field gradients, 2 runs (19 atoms): 9 s (7×7×7 k-mesh) and 13 s (9×9×9 k-mesh) on 16 vCPUs (AMD EPYC).", "r²SCAN single point (19 atoms, 7×7×7 k-mesh): 9 s on 16 vCPUs (AMD EPYC).", "Together these used 8.3 vCPU-minutes."]}}